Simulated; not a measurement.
{"formula": "KGaH4", "space_group": "Pnma", "property": "Bader charges", "method": {"name": "r²SCAN, with Bader's analysis of the density", "program": "our DFT code", "known_error": "In our tests on over 100 crystals, our DFT code's and VASP's mean charges of an element differed by 0.01 e in the median, and by about 0.3 e at most, in perchlorates, where our DFT code's match a calculation with all the electrons."}, "notes": ["A Bader charge is not an oxidation state: in a salt it's usually smaller, and in an alloy it also counts how the atoms share the space.", "Our own script averages the atoms' charges, and gives any maximum of the density on a bond between two like atoms of a non-metal or metalloid to those atoms.", "The remaining notes are on the crystal's structure and ground state.", "The gap in r²SCAN is typically 20 to 30% too narrow, by our tests."], "values": {"mean_charges_e": {"K": 0.85, "Ga": 1.05, "H": -0.48}, "mean_basin_volumes_Å3": {"K": 21.7, "Ga": 16.6, "H": 12.7}}, "structure": {"cell": {"a": 8.944, "b": 5.511, "c": 7.213}, "sites": [["K", "4c", 0.1793, 0.25, 0.1651], ["Ga", "4c", 0.0668, 0.25, 0.6905], ["H", "4c", 0.1998, 0.25, 0.546], ["H", "4c", 0.4078, 0.25, 0.904], ["H", "8d", 0.0835, 0.0175, 0.8198]], "relaxed_in": "r²SCAN", "starting_structure": "a measured one, of the deuterated compound, from the Crystallography Open Database"}, "ground_state": {"method": "r²SCAN", "program": "our DFT code", "energy_above_hull_meV_per_atom": 0, "magnetic_order": "none"}, "notes_on_the_results": {"notes": ["The remaining notes are on the crystal's structure and ground state.", "An estimate puts this formula's other structure higher. It rests on a stored DFT result in ABINIT's r²SCAN, shifted by a fit to the scale of our DFT code's r²SCAN. Only the shift depends on a structure that a learned potential relaxed."]}, "run_times": {"this_property": ["Our DFT code, r²SCAN single point with Bader charges (24 atoms, 120 k-points): 6 s on 16 vCPUs (AMD EPYC)."]}}